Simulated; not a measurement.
{"formula": "C14H10Br2N2", "space_group": "P2_1/c", "property": "refractive index and optical absorption", "method": {"name": "r²SCAN+rVV10 by independent particles, moved to HSE06's gap, without excitons, local fields, phonons or spin–orbit coupling", "program": "dft", "known_error": "In our tests on three crystals of molecules or rare-gas atoms the refractive index was 6 to 9% too high, partly because their relaxed cells are denser than the measured ones."}, "notes": ["Local fields, which are strong in a molecule or a molecular ion, would lower the index most along its bonds, and can halve the birefringence.", "The onsets rest on HSE06's gap, which is too narrow in such crystals, and leave out excitons, which lower a real edge and so take back much of that error, or reverse it. In our two tests, that gap lay 0.3 and 0.4 eV above the measured edge of absorption.", "Coordinates of k are in the reciprocal axes of the conventional cell.", "The remaining notes are on the crystal's structure and ground state.", "In a crystal of molecules, the gap in r²SCAN+rVV10 was typically 35 to 45% narrower than by G₀W₀ in our tests."], "values": {"refractive_index_at_long_wavelengths": 1.97, "electronic_permittivity": 3.93, "refractive_index_at_589_nm": 2.09, "refractive_index_at_589_nm_by_polarisation": {"along b": 1.7, "at 41° from a": 1.99, "at 41° from c": 2.58}, "birefringence_at_long_wavelengths": 0.643, "birefringence_at_589_nm": 0.883, "abbe_number": 8.4, "onset_of_direct_absorption_at_1_per_μm_eV": 3.19, "onset_above_band_gap_eV": 0.24, "onset_of_direct_absorption_at_10_per_μm_eV": 3.34, "direct_absorption_at_589_nm_per_μm": 0, "efficiency_of_an_ideal_solar_cell_0.5_μm_thick_by_direct_absorption_percent": 2.6}, "structure": {"cell": {"a": 6.81, "b": 3.885, "c": 23.131, "beta": 90.05}, "sites": [["C", "4e", -0.0119, 0.0864, 0.3228], ["C", "4e", 0.0496, 0.2318, 0.4387], ["C", "4e", 0.1264, 0.6783, 0.5868], ["C", "4e", 0.1575, 0.7523, 0.645], ["C", "4e", 0.1648, 0.0013, 0.349], ["C", "4e", 0.2004, 0.069, 0.4076], ["C", "4e", 0.3804, 0.529, 0.9368], ["H", "4e", 0.0359, 0.5283, 0.2224], ["H", "4e", 0.0768, 0.2198, 0.9841], ["H", "4e", 0.2389, 0.551, 0.5614], ["H", "4e", 0.2949, 0.6847, 0.6658], ["H", "4e", 0.4879, 0.6856, 0.9138], ["N", "4e", 0.4125, 0.0638, 0.4895], ["Br", "4e", 0.3613, 0.7029, 0.8013]], "relaxed_in": "r²SCAN+rVV10", "starting_structure": "a measured one from the Crystallography Open Database"}, "ground_state": {"method": "r²SCAN+rVV10", "program": "dft", "energy_above_hull_meV_per_atom": 359, "magnetic_order": "none"}, "notes_on_the_results": {"notes": ["Every transition is moved up by 0.82 eV, which makes the least direct gap 3.19 eV, as in HSE06. The band gap in HSE06 is 2.95 eV, and without phonons nothing is absorbed between the two.", "The transition across r²SCAN+rVV10's least direct gap, at the zone-boundary point k = (0.5, 0.5, 0), is weak: its Kane energy 2|p|²/m is 0.28 eV, as a mean over polarisations. Several states lie at each end, and the Kane energy is summed over those at one end. The first transition at that point whose mean Kane energy is 1 eV or more lies 0.32 eV higher.", "Some polarisation reaches 1 per μm at 3.19 eV, and at 3.32 eV all of them do, a spread of 0.13 eV. The first polarisation lies at 23° from c and the last at 37° from a, 76° apart.", "Up to 10 eV, the mean ε₂, smoothed by 0.1 eV, has 6 peaks, of which the lowest in energy and the most prominent are 12 at 3.5 eV, 2.9 at 5.3 eV, 3.8 at 5.7 eV and 2.3 at 7.3 eV.", "The mean indices, the absorption, its onsets and the efficiency are from n and k averaged over the three principal polarisations, whose permittivities are the eigenvalues of the complex tensor. The electronic permittivity is the mean of those eigenvalues in the static limit, and so needn't be the mean index squared.", "Sunlight (AM1.5G) offers 2.2 mA/cm² above the band gap of 2.95 eV, of which a film 500 nm thick on a mirror, with no reflection at its front, absorbs 1.1 by direct transitions. With only the radiative loss of a perfect absorber with that gap, a film's efficiency would be 2.6%.", "The remaining notes are on the crystal's structure and ground state.", "Its volume ends 7% smaller than in the measured structure from which it began. The calculation leaves out thermal and zero-point expansion."]}, "run_times": {"this_property": ["HSE06 single point with band energies (56 atoms, 18 k-points, bands at 8 k-points): 19 s on 32 vCPUs (AMD EPYC).", "r²SCAN+rVV10 single point with independent-particle optics (56 atoms, 30 k-points, 233 bands, k·p interpolation between the k-points): 39 s on 16 vCPUs (AMD EPYC).", "r²SCAN+rVV10 single point with independent-particle optics (56 atoms, 30 k-points, 1 k-point for the optics, 74 empty bands): 26 s on 16 vCPUs (AMD EPYC).", "Together these used 27 vCPU-minutes."]}}